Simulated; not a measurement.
{"property": "migration barrier of a dopant or an impurity", "host": "WSe2", "host_structure": "bulk 2H", "guest": "Sb", "defect": "interstitial Sb", "charge": 0, "unpaired_electrons": 1, "choice_of_charge": "A rough first look in r²SCAN tried the charges +3, +1, 0 and −1. This one was taken as the lowest of those over part of the gap. It needn't be the stable one at a given Fermi level.", "definition": "The highest point of the lowest path that was found on which the guest can travel without end in at least one direction, counted from the defect's lowest form (a form is a relaxed local minimum), at a fixed charge and spin. As for diffusion in equilibrium, the path needn't pass through that form, though a guest that starts there has to get out of it first. The guest may take a host atom's site while that atom stays beside it (within 3.3 Å for the lowest form, unless the path has a lower one, and about 4.7 Å on the way, or 0.3 Å more in the larger cell). It leaves out the energy to form the defect, and any trapping at others.", "method": "Plane-wave PAW DFT in our DFT code, on the host's measured lattice (Schutte et al., 1987, doi:10.1016/0022-4596(87)90057-0), with the supercell fixed and all atoms free, but for one far atom in each layer, whose two coordinates along the layer were fixed to keep the layers in register. Forms were relaxed from many starts and joined by climbing-image elastic bands, in r²SCAN at 420 eV, in 72 sites with one mean-value k-point. The search then went on from its low forms and hops in 192 sites with one mean-value k-point. In all it took 161 relaxations and 117 bands in r²SCAN. r²SCAN's barrier is from single points on the deciding structures, at 520 eV with 2×2×2 k-points. HSE06's adds to each of those the change from r²SCAN to HSE06 in the 72-site cell, where both relaxed the forms and the bands. HSE06 had no search of its own. The number of unpaired electrons was held, and a path on which it changes could be lower. There is no zero-point, thermal, spin–orbit or added dispersion term.", "known_errors": "Against measured barriers of interstitials, r²SCAN missed 13 in covalent semiconductors, mostly silicon, by 0.11 eV on average (at worst 0.75 too low); 5 of H, Li and He in TiO₂, SnO₂ and In₂O₃ by 0.42 eV on average (at worst 1.15 too low); and 10 loosely measured ones, most in nitrides, by 0.43 eV on average (at worst 1.15 too low). HSE06 did about as well. None was of a halogen or in HfO₂, ZrO₂ or Al₂O₃, and a measured barrier can include trapping or be along a harder direction. The search can miss a lower form or path. A second one, with other random starts and twice the effort, moved 3 of 97 barriers by over 0.1 eV. VASP, on the same structures, came within 0.02 eV of 18 r²SCAN barriers of closed-shell defects in hosts with a gap, on average, and 0.11 at worst.", "doubts": ["Some of these results are doubtful; see the notes after them."], "migration_barrier_eV": {"r2SCAN": 0.42, "HSE06": 0.5}, "r2SCAN_barrier_is_for_travel": "within the (0 0 1) plane", "directions": {"about": "These are r²SCAN's as relaxed, and those by extent count from form A. Directions and planes are in the conventional cell, and stand for their equivalents, which together may span more dimensions than one path does. All but the lowest had a lighter search, and so are upper bounds.", "r2SCAN_barriers_by_extent_of_travel_eV": {"within the (0 0 1) plane": 0.44, "in all three dimensions": 2.82}, "if_it_never_rests_on_a_host_site": {"r2SCAN_barrier_eV": 0.15, "from_a_form_whose_r2SCAN_energy_is_eV": 0.29, "which_is": "Sb between the sites. Nearest to the guest are 2 Se at 2.46 Å and 4 Se at 3.05 Å."}}, "path": {"about": "Structures and energies here are r²SCAN's as relaxed, before the final single points, and energies count from form A. A letter stands for all of a form's copies by symmetry, and a hop may be taken either way. Up to five of the lowest forms are listed, with those on the path. Other atoms than those named may lie well off their sites.", "forms": {"A": {"r2SCAN_energy_eV": 0.0, "is": "Sb on a site of Se, with a displaced Se atom 2.8 Å from it. Nearest to the guest are 3 W at 2.75 to 2.81 Å, 1 Se at 2.82 Å and 6 Se at 3.26 to 3.37 Å."}, "B": {"r2SCAN_energy_eV": 0.15, "is": "Sb on a site of Se, with a displaced Se atom 2.4 Å from it. Nearest to the guest are 1 Se at 2.43 Å and 3 W at 2.64 to 2.68 Å."}, "C": {"r2SCAN_energy_eV": 0.29, "is": "Sb between the sites. Nearest to the guest are 2 Se at 2.46 Å and 4 Se at 3.05 Å."}, "D": {"r2SCAN_energy_eV": 0.33, "is": "Sb between the sites. Nearest to the guest are 6 Se at 2.65 to 2.74 Å."}, "E": {"r2SCAN_energy_eV": 0.61, "is": "Sb between the sites, with a displaced Se atom 2.4 Å from it. Nearest to the guest are 1 Se at 2.37 Å, 2 Se at 2.68 to 2.69 Å and 2 W at 2.84 to 2.87 Å."}}, "hops": [{"hop": 1, "between": ["C", "C"], "largest_moves": "Sb by 1.6 Å", "r2SCAN_energies_along_it_eV": [0.31, 0.35, 0.44, 0.35, 0.33], "is_the_highest": true}], "a_sequence_of_hops_that_repeats": [1], "at_the_highest_saddle": "Nearest to the guest are 1 Se at 2.40 Å and 2 Se at 2.64 Å.", "r2SCAN_top_of_the_lowest_path_found_that_passes_through_A_as_relaxed_eV": 1.15}, "r2SCAN_as_relaxed_by_sites_in_the_supercell_eV": {"72": 0.57, "192": 0.44, "72, for the larger cell's form and saddle": 0.57}, "structures": {"about": "The cells are the host's measured ones. The atoms are those within 4.5 Å of the guest, in Å from it, as r²SCAN relaxed them. The saddle needn't lie beside the lowest form.", "space_group": "P6_3/mmc (194)", "conventional_cell_ang": [[3.282, 0.0, 0.0], [-1.641, 2.842, 0.0], [0.0, 0.0, 12.96]], "supercell_ang": [[13.128, 0.0, 0.0], [-6.564, 11.369, 0.0], [0.0, 0.0, 25.92]], "lowest_form": ["Sb 0.00 0.00 0.00", "W 1.67 -0.96 -1.96", "W -1.66 -0.97 -1.98", "W -0.09 1.83 -2.13", "Se 0.93 2.29 1.36", "Se -1.65 2.79 -0.38", "Se -3.29 -0.02 -0.30", "Se -1.65 -2.85 -0.28", "Se 1.66 -2.86 -0.27", "Se 3.31 0.00 -0.30", "Se 1.69 2.82 -0.74", "Se 0.01 -0.10 -3.66", "Se -1.62 -1.02 3.17", "Se 1.65 -1.00 3.17", "Se -0.03 1.77 3.48", "W 0.01 -3.81 -1.92", "W -3.30 1.87 -2.00", "W 3.41 1.80 -2.09"], "highest_saddle": ["Sb 0.00 0.00 0.00", "Se -0.55 -0.31 -2.31", "Se 1.21 -1.31 1.95", "Se -0.54 1.70 1.95", "Se -2.14 -1.23 1.81", "Se 2.71 -0.32 -1.83", "Se 1.08 2.51 -1.83", "W -0.52 -0.30 3.52", "Se 2.75 1.59 1.77", "Se 1.11 -3.08 -1.82", "Se -2.12 2.51 -1.82", "W 1.23 -1.31 -3.64", "W -0.52 1.72 -3.64", "Se -2.15 -3.10 -1.80", "Se -3.76 -0.31 -1.80", "Se -0.51 -4.07 1.76", "Se -3.78 1.60 1.76", "W -2.29 -1.32 -3.62", "W 2.82 -0.27 3.49", "W 1.17 2.58 3.49"]}, "notes_on_the_results": {"doubts": ["r²SCAN's barrier changed by -0.13 eV from the smaller supercell to the larger, so it may not be converged in the cell's size. The larger has twice as many layers but is only 15% wider, so the guest is hardly more dilute along them."]}, "warnings_in_any_run_including_those_set_aside": {"cutoff_below_recommended": "The cutoff of 420 eV is below the recommended 500 eV.", "changed_spin": "The magnetic moment of an atom or the cell changed by 0.3 Bohr magnetons between two SCF runs.", "lost_moment": "An atom or the cell lost its initial magnetic moment.", "changed_orbitals": "An atom's p, d or f electrons moved to other orbitals or atoms between two SCF runs.", "neb_electronic_states": "The barrier may be based on energies from two different electronic states.", "neb_end_point": "The last end point has a residual force of 0.419 eV/Å, so the barrier from this end point is underestimated.", "barrier_in_doubt": "Irregular forces or failed SCFs left it unclear whether the highest-energy image is a first-order saddle point.", "gap_may_close": "At the last end point: The band gap may be spurious or overestimated because this calculation uses exact exchange with too few k-points."}, "run_times": ["a first look at one charge, with several r²SCAN relaxations side by side, in our DFT code (73 atoms): 1,347 s on 16 vCPUs (AMD EPYC).", "a stretch of the search, which is many r²SCAN relaxations and elastic bands, in our DFT code, 8 runs (73 atoms): 5,455 to 7,754 s each on 16 vCPUs (AMD EPYC).", "r²SCAN single point, in our DFT code, 2 runs (73 atoms): 31 to 32 s each on 16 vCPUs (AMD EPYC).", "a stretch of the search, which is many r²SCAN relaxations and elastic bands, in our DFT code, 4 runs (193 atoms): 4,105 to 8,681 s each on 32 vCPUs (AMD EPYC, Intel Xeon).", "r²SCAN single point, at the higher cutoff and on the finer mesh, in our DFT code, 4 runs (193 atoms): 658 to 760 s each on 32 vCPUs (AMD EPYC).", "relaxations in r²SCAN and then in HSE06, in our DFT code, 2 runs (73 atoms): 299 to 593 s each on 16 vCPUs (AMD EPYC).", "elastic bands in r²SCAN and then in HSE06, with their ends' relaxations, in our DFT code, 2 runs (73 atoms): 1,760 to 3,867 s each on 16 vCPUs (AMD EPYC, Intel Xeon).", "HSE06 single point, in our DFT code (73 atoms): 317 s on 16 vCPUs (Intel Xeon)."]}